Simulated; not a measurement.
{"formula": "Ca6HfO8", "space_group": "Fm-3m", "property": "point defect", "of": {"defect": "Pm on Ca's site"}, "method": {"name": "HSE06 supercell at one k-point, with the atoms held where r²SCAN left them after a search in PBEsol, and corrected for its size, with the 4f electrons of Pm held in the core, as many as Pm³⁺ has", "program": "VASP 6.6.1, with our DFT code for the band gap and the permittivities, and pydefect 0.10.1 for the correction", "known_error": "This sort of defect wasn't checked systematically, but donors' levels deeper than 0.1 eV were 0.3 eV from measured ones on average, and anion vacancies' 0.5 eV; any level at which the 4f shell of Pm gains or loses an electron is missing, and so is any charge that needs one."}, "notes": ["The 4f electrons of Pm are held in the core, so any band edge, level or trapping that they would bring is left out.", "Only the nearest neighbours are listed, so longer bonds may be left out.", "The remaining notes are on the crystal's structure and ground state.", "The gap in r²SCAN is typically 20 to 30% too narrow, by our tests."], "caution": "Some of these results are doubtful; see the notes after them.", "values": {"host_band_gap_eV": 5.85, "stable_charges": [1, 0], "further_charges_may_be_stable": true, "transition_levels": [{"charges": "+1/0", "above_valence_band_eV": null, "below_conduction_band_eV": null}]}, "structure": {"cell": {"a": 9.529}, "sites": [["Ca", "24d", 0, 0.25, 0.25], ["Hf", "4a", 0, 0, 0], ["O", "8c", 0.25, 0.25, 0.25], ["O", "24e", 0.2202, 0, 0]], "relaxed_in": "r²SCAN", "starting_structure": "a calculated one from the Materials Project"}, "ground_state": {"method": "r²SCAN", "program": "our DFT code", "energy_above_hull_meV_per_atom": 12, "magnetic_order": "none"}, "notes_on_the_results": {"notes": ["Charges from +1 to −3 were calculated, in a supercell of 60 atoms whose images lie 9.5 Å apart. There, at one mean-value k-point, away from Γ, VASP relaxed 20 defect structures with PBEsol, and then, with r²SCAN, the best at each charge that the defect held. A relaxation stops, often at its first step in the second functional, once it is predicted to gain under 4 meV more in the first or 8 meV in the second, and that gain is counted. One that runs out of steps may have up to 50 meV left. The size correction (after Kumagai and Oba) uses a static permittivity of 12.4.", "VASP then ran HSE06 on five of the defect's structures and on the perfect cell, with the atoms held. Those are the states that were stable in r²SCAN or might become so, and the hybrid hasn't tested any other charge. The valence-band top is the perfect cell's highest level, moved by r²SCAN's step from its k-point to the true top, and the gap of 5.8 eV is HSE06's by our DFT code. These values leave out spin–orbit coupling, which narrows the ground state's gap by 0.04 eV.", "As the Fermi level rises through the gap, the defect's charge goes from +1 to 0. (+1/0) isn't settled: at a charge of 0, the study in r²SCAN, with self-interaction taken out, traps its electron, and the hybrid binds it less than that study does, and by under 0.6 eV if at all, on a structure from that study. Whatever that state's energy, the charges +1 and −1 cross 5.67 eV above the valence-band top and 0.18 eV below the conduction-band bottom, so the donor level is at least that deep. It isn't known whether the defect can turn negative.", "Counting from the valence-band top, the study from r²SCAN's energies, in the same gap, has (+1/0) at 5.01 eV. That study's energy at a charge of 0 isn't plain r²SCAN's, whose self-interaction tends to spread a carrier. The trapped electron's energy is taken from its orbital, as calculated in the same structure without that carrier. Not all of that study's levels are settled.", "At a charge of +1, it has 6 O at 2.37 Å, where Ca had 6 O at 2.39 Å.", "With self-interaction taken out, the study in r²SCAN traps an electron 0.84 eV from the conduction-band bottom, at a charge of 0. Methods can differ by half an eV or more on such a carrier, even on one structure.", "These further numbers aren't settled. A state at a charge of 0 isn't counted, since a carrier is bound less than in r²SCAN with its self-interaction taken out. If it is counted, then by HSE06's own states, at +1, 0, −1 and −2, (+1/0) lies 0.43 eV below the conduction-band bottom.", "No starting structure put a second electron into the first one's distortion, so a state with two may lie lower than any here, which would deepen its level or add one.", "HSE06 often makes so wide a gap too narrow, by a few tenths of an eV or, in the widest, by over 2 eV, so levels may lie further from one edge or both than is given, and one just inside the true gap may be missed."]}, "run_times": {"this_property": ["Our DFT code, r²SCAN single point (15 atoms, 4×4×4 k-mesh): 7 s on 4 vCPUs (AMD EPYC).", "Our DFT code, HSE06 single point (15 atoms, 3×3×3 k-mesh): 24 s on 16 vCPUs (AMD EPYC).", "Our DFT code, r²SCAN single point with band energies (15 atoms, 5×5×5 k-mesh, bands at 4 k-points): 7 s on 4 vCPUs (AMD EPYC).", "Our DFT code, r²SCAN DFPT Γ-point phonons, permittivity and Born charges with their ground state (15 atoms, 4×4×4 k-mesh, further k-points of its own for the field's response): 23 s on 16 vCPUs (AMD EPYC).", "pydefect, finite-size charge corrections, 31 runs: 2 to 7 s each on 4 vCPUs (AMD EPYC), summing to 93 s.", "Its runs, timed or not, include those on the perfect crystal, and the semilocal search for the defect's structures."]}}